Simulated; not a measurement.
{"formula": "CeTeS", "space_group": "Pnma", "property": "band gap", "method": {"name": "HSE06, without phonons or spin–orbit coupling", "program": "dft", "known_error": "In our tests HSE06 left no gap in two magnets that are measured to have one of about 1 eV or more."}, "notes": ["The calculation keeps the crystal's symmetry, so it could miss a gap that needs orbitals or charges to order, or atoms to pair.", "The remaining notes are on the crystal's structure and ground state.", "r²SCAN leaves the 4f electron of trivalent Ce at the Fermi level, which can make an insulator a metal. A partly filled 4f shell has several states in r²SCAN, and a calculation can end in one that is up to 0.1 eV per atom above the lowest."], "caution": "Some of these results are doubtful; see the notes after them.", "structure": {"cell": {"a": 7.765, "b": 4.364, "c": 8.854}, "sites": [["Ce", "4c", 0.2087, 0.25, 0.1222], ["Te", "4c", 0.4758, 0.25, 0.8392], ["S", "4c", 0.3532, 0.25, 0.4307]], "relaxed_in": "r²SCAN+rVV10", "starting_structure": "a guess, made by putting other elements into another crystal's structure, and relaxing or resizing it with learned potentials"}, "values": {"band_gap_eV": 0.0, "sizes_of_the_largest_moments_within_atomic_spheres_μB": {"Ce": 0.83}}, "ground_state": {"method": "r²SCAN+rVV10", "program": "dft", "energy_above_hull_meV_per_atom": 85, "band_gap_eV": 0.0, "band_gap_with_spin_orbit_eV": 0.0, "magnetic_order": "antiferromagnetic", "kind_of_order_is_decided_in_this_method": false}, "notes_on_the_results": {"notes": ["HSE06's state is the lower of two that were found with the d or f orbitals filled differently, by 2 meV per atom.", "The moments change markedly in HSE06: one on Ce is 0.83 μB, against 0.02 μB in r²SCAN+rVV10.", "HSE06's run for the gap ends with other moments than the ground state's: the moment on one Ce goes from 0.02 to 0.83 μB.", "The remaining notes are on the crystal's structure and ground state.", "The magnetic order is undecided, since the lowest states are too close to rank with confidence. Only some starts reach its moments, and DFT often gives such a metal moments that the real one lacks, so this one's may not be real.", "Spin–orbit coupling takes the ground state's density of states at the Fermi level from 0.39 to 0.94 per eV per atom. So large a change may come from a sharp peak, and is then unreliable."]}, "run_times": {"this_property": ["HSE06 single point with band energies (12 atoms, 54 k-points, bands at 10 k-points, spin-polarised): 1.7 h on 16 vCPUs (Intel Xeon).", "HSE06 single point with band energies (12 atoms, 54 k-points, bands at 10 k-points, spin-polarised): 14 min on 32 vCPUs (Intel Xeon).", "PBEsol+U single point, 2 runs (12 atoms, 8 k-points, spin-polarised): 29 to 45 s each on 4 vCPUs (Intel Xeon).", "PBEsol+U search for the lowest filling of the orbitals (12 atoms, 8 k-points, spin-polarised, light settings): 90 s on 4 vCPUs (Intel Xeon).", "Together these used 35 vCPU-hours."]}}